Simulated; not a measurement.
{"formula": "FePd4Au5", "space_group": "C2/m", "property": "Bader charges", "method": {"name": "r²SCAN, with Bader's analysis of the density", "program": "our DFT code", "known_error": "In our tests on over 100 crystals, our DFT code's and VASP's mean charges of an element differed by 0.01 e in the median, and by about 0.3 e at most, in perchlorates, where our DFT code's match a calculation with all the electrons."}, "notes": ["Sites are numbered by element in the order of the structure's list, and are given only where an element's atoms differ by 0.05 e or more.", "A Bader charge is not an oxidation state: in a salt it's usually smaller, and in an alloy it also counts how the atoms share the space.", "Our own script averages the atoms' charges, and gives any maximum of the density on a bond between two like atoms of a non-metal or metalloid to those atoms.", "Electrons between the atoms, as in an electride, count as an atom's unless the density has a maximum there.", "The values leave out spin–orbit coupling.", "The remaining notes are on the crystal's structure and ground state.", "r²SCAN puts the magnetic metals Cr, Fe and Co too low in energy beside many of their compounds, so one that has been made can seem unstable, most of all where that element is among its competing phases.", "r²SCAN can give a metal moments that are too large, or that the real one lacks, and can choose the wrong order."], "values": {"mean_charges_e": {"Fe": 0.84, "Pd": -0.07, "Au": -0.12}, "charges_of_unlike_sites_e": {"Pd1": -0.02, "Pd2": -0.11, "Au1": -0.05, "Au2": -0.07, "Au3": -0.19}, "mean_basin_volumes_Å3": {"Fe": 11.0, "Pd": 15.6, "Au": 17.3}}, "structure": {"cell": {"a": 14.689, "b": 2.839, "c": 8.011, "beta": 106.57}, "sites": [["Fe", "2a", 0, 0, 0], ["Pd", "4i", 0.1982, 0, 0.0993], ["Pd", "4i", 0.4038, 0, 0.7173], ["Au", "2c", 0, 0, 0.5], ["Au", "4i", 0.201, 0, 0.6011], ["Au", "4i", 0.4011, 0, 0.1882]], "relaxed_in": "r²SCAN", "starting_structure": "a calculated one from the Alexandria database"}, "ground_state": {"method": "r²SCAN", "program": "our DFT code", "energy_above_hull_meV_per_atom": 52, "magnetic_order": "ferromagnetic"}, "run_times": {"this_property": ["Our DFT code, r²SCAN single point with Bader charges (10 atoms, 648 k-points, spin-polarised): 89 s on 16 vCPUs (AMD EPYC)."]}}